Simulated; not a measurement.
{"formula": "AlO(OH)", "space_group": "Pnma", "property": "Seebeck coefficient against doping and temperature", "of": {"carriers": "electrons"}, "method": {"name": "Boltzmann equation at a constant relaxation time, on HSE06's bands with spin–orbit coupling, as our own script fitted them to its levels and r²SCAN's", "program": "The DFT code and BoltzTraP2 26.3.1", "known_error": "In our only tests with gaps over 1 eV in r²SCAN, on three oxides and TiCoSb, whose gaps reach 2.2 eV, it fell short of all 14 measured coefficients, typically by a third. Our checks add no k-points between the lines that a note describes, so a value can occasionally be off by several times what they show, above all where many bands cross near an edge, as in a supercell."}, "notes": ["Each mass is that of one parabolic band with as many electrons and the same conductivity or Seebeck coefficient.", "The values without an axis are for grains of all orientations side by side.", "While one sign of carrier conducts, the coefficient depends on how the relaxation time changes with energy, and not on its length. The second set of values has scattering in proportion to the density of states, which in doped crystals missed measurements by more, nearly always falling short, and sometimes had the wrong sign.", "The highest power factor is sought among the dopings of 10¹⁷ to 10²¹ per cm³ that give the coefficient the carriers' own sign, and leave the Fermi level within 0.5 eV of the gap.", "Doping only moves the Fermi level in the static crystal's bands, which is crude at 10²¹ per cm³. Phonon drag and polarons are left out, and whether the crystal can be so doped or so heated isn't calculated.", "The remaining notes are on the crystal's structure and ground state.", "The gap in r²SCAN is typically 20 to 30% too narrow, by our tests."], "values": {"net_doping_per_cm3": [1e+18, 1e+19, 1e+20, 1e+21], "seebeck_coefficient_microvolt_per_K": {"300 K": [-376, -188, -56, null], "600 K": [-466, -272, -105, null], "900 K": [-520, -323, -144, null]}, "seebeck_coefficient_with_scattering_by_density_of_states_microvolt_per_K": {"300 K": [-332, -150, -36, null], "600 K": [-420, -227, -72, null], "900 K": [-472, -276, -104, null]}, "seebeck_coefficient_by_axis_microvolt_per_K": {"a": {"300 K": [-377, null, -56, null], "600 K": [null, null, -105, null], "900 K": [-520, -323, -144, null]}, "b": {"300 K": [-377, -188, -56, null], "600 K": [-466, -272, -105, null], "900 K": [-520, -323, -144, null]}, "c": {"300 K": [-376, -188, -56, null], "600 K": [-466, -272, -105, null], "900 K": [-519, -323, -144, null]}}, "conductivity_over_relaxation_time_1e18_per_ohm_m_s": {"300 K": [0.069, 0.69, 6.6, null], "600 K": [0.068, 0.67, 6.5, null], "900 K": [0.066, 0.66, 6.4, null]}, "conductivity_over_relaxation_time_by_axis_1e18_per_ohm_m_s": {"a": {"300 K": [0.07, null, 6.7, null], "600 K": [null, null, 6.6, null], "900 K": [0.067, 0.67, 6.5, null]}, "b": {"300 K": [0.069, 0.69, 6.6, null], "600 K": [0.068, 0.68, 6.6, null], "900 K": [0.067, 0.66, 6.5, null]}, "c": {"300 K": [0.068, 0.68, 6.5, null], "600 K": [0.067, 0.66, 6.4, null], "900 K": [0.065, 0.65, 6.3, null]}}, "fermi_level_above_the_conduction_band_bottom_eV": {"300 K": [-0.05, 0.03, 0.19, null], "600 K": [-0.15, -0.02, 0.18, null], "900 K": [-0.27, -0.09, 0.16, null]}, "conductivity_mass_in_electron_masses": {"300 K": [0.41, 0.41, 0.43, null], "600 K": [0.42, 0.42, 0.43, null], "900 K": [0.43, 0.43, 0.44, null]}, "seebeck_mass_in_electron_masses": {"300 K": [0.4, 0.4, 0.41, null], "600 K": [0.4, 0.41, 0.41, null], "900 K": [0.41, 0.41, 0.41, null]}, "highest_power_factor_over_relaxation_time_1e10_W_per_m_K2_s": {"300 K": 2.6, "600 K": 7.4, "900 K": 13}, "doping_at_that_power_factor_per_cm3": {"300 K": 2e+19, "600 K": 6e+19, "900 K": 1e+20}, "seebeck_coefficient_at_that_power_factor_microvolt_per_K": {"300 K": -132, "600 K": -133, "900 K": -134}, "gap_of_these_bands_eV": 7.63}, "structure": {"cell": {"a": 9.417, "b": 2.843, "c": 4.398}, "sites": [["Al", "4c", 0.1443, 0.25, 0.0466], ["O", "4c", 0.3014, 0.25, 0.7901], ["O", "4c", 0.4462, 0.25, 0.3035], ["H", "4c", 0.4114, 0.25, 0.0899]], "relaxed_in": "r²SCAN", "starting_structure": "a measured one from the Crystallography Open Database"}, "ground_state": {"method": "r²SCAN", "program": "dft", "energy_above_hull_meV_per_atom": 0, "magnetic_order": "none"}, "notes_on_the_results": {"notes": ["The bands are r²SCAN's, corrected by a fit to HSE06's own levels at 59 k-points. Near the edges the fit misses a point that is left out of it by about 1 meV, on average.", "The bands have a gap of 7.63 eV, against a gap of 6.58 eV in r²SCAN with spin–orbit coupling.", "Within 0.3 eV of their bottom, the conduction bands have minima at Γ (one valley).", "The sums count the calculated bands' states within 1.2 eV of the band edges, with BoltzTraP2's limit on the Fermi function's argument (fd._FD_XMAX) set to 60. For the second set, our script finds the mean squared velocity at each energy in bins of 0.005 meV, on up to eight randomly shifted k-meshes.", "BoltzTraP2 interpolated the bands from 512 k-points that symmetry leaves distinct, and misses further points near the edges by about 1 meV. The crystal's lattice planes lie up to 9.4 Å apart, so each k-point near a band edge was put on a line of 12 across the zone, at right angles to those planes. As a check, the sums were repeated with lines of half as many, and with a Fourier series that is smoother from one line to the next, each time with other random shifts. That changes the given tables of Seebeck coefficients and conductivities by 5% or less, with a coefficient's size taken as at least 86 μV/K and at most 500. Any that it changes by over 5%, or doesn't give, is null, as is an axis's coefficient wherever its conductivity is. So is any mass or power factor that rests on one, or itself changes by over 10%, or whose best doping isn't settled.", "A Seebeck coefficient is also null where the Fermi level would lie over 0.5 eV beyond the gap, which wasn't calculated."]}, "run_times": {"this_property": ["r²SCAN+SOC single point with band energies, 4 runs (16 atoms, 80 k-points): from 8 s (bands at 29 k-points) to 11 s (bands at 87 k-points) on 16 vCPUs (AMD EPYC), summing to 36 s.", "Gaussian-process model of a hybrid's correction to the bands, 3 runs: 1 s each on 4 vCPUs (AMD EPYC), summing to 3 s.", "HSE06+SOC single point with band energies, 2 runs (16 atoms, 64 k-points, light settings): 33 s (bands at 21 k-points) and 33 s (bands at 16 k-points) on 16 vCPUs (AMD EPYC).", "r²SCAN+SOC single point with band energies, 2 runs (16 atoms, 80 k-points): 34 s (bands at 179 k-points) and 37 s (bands at 178 k-points) on 16 vCPUs (Intel Xeon).", "BoltzTraP2, band interpolation and Boltzmann transport, 3 runs (16 atoms, 10 bands): from 35 s (512 irreducible k-points) to 42 s (318 irreducible k-points) on 4 vCPUs (AMD EPYC), summing to 1.9 min.", "BoltzTraP2, band interpolation and search for valleys (16 atoms, 10 bands, 161 irreducible k-points): 5 s on 4 vCPUs (AMD EPYC).", "Together these used 54 vCPU-minutes."]}}